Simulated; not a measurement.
{"title": "A matched pair for the selective deposition of Mo: MoOF₄, with aniline as the inhibitor, on W(110) and on Si₃N₄", "precursor": "MoOF₄ [tetrafluorooxomolybdenum]", "inhibitor": "aniline", "co-reactant": "H₂ [hydrogen]", "series": ["Selective deposition: each precursor, after aniline, on two surfaces. The first is bare W(110), and the second is amorphous Si₃N₄ with 4.3 NH₂ and 4.3 NH per nm²", "Selective deposition: MoOF₄ [tetrafluorooxomolybdenum], after each inhibitor, on two surfaces. The first is bare W(110), and the second is amorphous Si₃N₄ with 4.3 NH₂ and 4.3 NH per nm²"], "method": "Plane-wave PAW DFT, on periodic slabs. Learned potentials quenched any glass and proposed the poses and paths, and r²SCAN+rVV10 refined the lowest, so it gives the structures, bond lengths and charges. The other functionals' energies are single points on those structures, with hybrids only where the slab has a gap. A lower pose or path may exist, and only a few sorts of first reaction were searched. On a layer those were up to three sorts at what is left of the surface, and one attack on the inhibitor.", "known_errors": "Such calculations failed our test of whether they predict a measured selectivity. A kinetic rule, which we fixed beforehand, turned their energies into a call of growth on one surface, on the other, or with no selectivity. It was right for 22 of 50 published cases (44%), where always saying “no selectivity” is right for 25. Of the 25 selective cases it got 6 and had 3 backwards, and it called 9 of the other 25 selective. Where all the functionals agreed it was right for 19 of 38. On 24 further cases it got 11, as does that same guess. This tests the slabs, the energies and that rule together, and says nothing of any one energy's accuracy. The simpler comparisons of rates that are given here weren't tested themselves, and neither they nor the methods' agreement should be read as a forecast of whether or where a film grows. Each surface is one small, ideal patch, which is taken to stay as it is. A rate is that of the most reactive site that was found, however scarce, so a face with few such sites can seem as reactive as one with many. Steps, grain boundaries, dirt, later reactions, the precursor's decomposition in the gas and the growth of nuclei are left out, so a ratio of first steps' rates isn't a film's selectivity. This method's transition states missed our check against measurements: r²SCAN+rVV10 put 18 of 19, mostly of small molecules on silicon and metals, lower against the gas than experiments do, and was off by 0.38 eV on average (76% of their mean size, or 3.7 decades in a rate at 250 °C), and rev-vdW-DF2 by 0.30 eV (59%). A second check judged r²SCAN+rVV10's mean errors by pass marks that we fixed beforehand. Its measurements are mostly of small molecules, and its desorptions mostly of weakly bound ones, near 200 K. The 55 free-energy barriers to desorption from metals were 22% off, mostly too high, which passes, but is no better than guessing one value for all (rev-vdW-DF2 was 30% off, mostly too low, and misses). Without Au and Ag r²SCAN+rVV10's error is 32%, which would miss. The 31 on bare oxides and graphite were 18% off, which passes (rev-vdW-DF2 was 29% off, and misses). The 20 prefactors of desorption were 1.5 decades off, mostly too high, which only just passes, but is no better than guessing one value for all. The 16 free-energy barriers to a first reaction on metals were 26% off, mostly too low, which misses (rev-vdW-DF2 was 26% off, mostly too low, and misses). The 14 free-energy barriers to a layer's decomposition on metals were 51% off, mostly too high, which misses, and is no better than guessing one value for all (rev-vdW-DF2 was 50% off, and misses). The worst was four times too high, in a perfect layer that left its fragments no free site, and 3 more layers gave no value. The 10 chances that a precursor reacts at a collision were 4.2 decades off, too high in 8, which misses, and is no better than guessing one value for all (rev-vdW-DF2 was 4.0 decades off, too high in 8, and misses). About half of those references are our estimates from the dose that saturates a face, whereas the calculation is for its best site. The 12 chances that H₂ or CH₄ reacts at a collision with a metal were 1.6 decades off, too high in 12, which passes (rev-vdW-DF2 was 1.0 decades off, too high in 10, and passes). The 43 full layers' densities were 27% off, which misses. On metals the outcome was right for 42 of 43 molecules that react on heating, and 18 of 27 that leave whole, which misses. Another 5 of its slowest cases hadn't ended. No rate was checked for a precursor of Mo, Ru or Hf, on a native oxide, or for any precursor on a layer. The Si₃N₄ slab isn't in its lowest form. The values here count from the slab as it was prepared, unless they say otherwise.", "definitions": "Energies are electronic ones, in eV, with no zero-point term. A binding energy, a top and a reaction energy count from the surface and the molecule apart, and are negative where they lie lower. A reaction's top is its highest saddle, or what stands in for one, and its products may lie higher still. Its barrier is that top above the whole molecule's bound state, as it's given. No barrier was searched between that state and the gas or a path's start, so the desorption barrier is taken as the binding's size. A reaction's values are those of the site where its path was followed, and its product may lie lower at another. A table of the fastest reaction's rates takes each method's own fastest at each temperature. But on a layer each reaction's way in from the gas was followed too, and gives the top where it's the harder step. A layer's loss counts from the intact layer, with any co-reactant apart. It's that of one of the better-held molecules, so a weaker one may go sooner, and the last ones later. A method that has no value for it is given r²SCAN+rVV10's in the fates. Those and the uptakes are a freshly dosed layer's, before any co-reactant. A star marks what is bound to the surface, and ·H a molecule or ligand that has taken up a hydrogen.", "rates": {"about": "Rates are by transition-state theory, from each named method's energies on r²SCAN+rVV10's structures, with a value for each temperature. The spread is the range of the methods' logarithms. rev-vdW-DF2 and optB88-vdW are close kin, so their agreement shows little. Gases are ideal, with their translation, rigid rotation, symmetry number and spin. Calculated vibrations are r²SCAN+rVV10's harmonic ones, of the whole molecule and of the surface's light atoms that it engages. A small imaginary one counts as real, and any under 50 cm⁻¹ is raised to that. Vibrations from the clean face are r²SCAN+rVV10's harmonic ones for the same sort of state without the inhibitor, so they leave out any entropy that crowding takes. Estimated vibrations come from a rule of ours, which turns a gas's rigid motions into soft vibrations and is fitted to calculated ones, so their prefactors are only typical ones. On 919 calculated states, most of them outside that fit, it misses the free energy's thermal part by 12% on average (about 13-fold in a rate at 280 °C), and by far more with bulky ligands, so it's shifted to match a like calculated state where there is one. Every site is taken to cover 0.2 nm², to match the calculated one, to ignore its neighbours and to trap each molecule that strikes it while it's empty. Desorption follows from that by detailed balance. “At once” marks a constant over kT/h, about 10¹³ s⁻¹, where this theory fails and no spread is given. A reaction's rate is how fast an unreacted site is converted for good, if that were its only reaction. A product can fall back until its by-product leaves, or until a further step uses it up, which is assumed to take a second. Only the time that a site spends unreacted is counted, so a rate can exceed that step's. A reaction with no barrier, whose product lies below the bound molecule, is taken straight from the gas, with no wait as that molecule, so its rate is an upper limit. A layer's group that leaves as a molecule counts as lost only once it's in the gas. An H atom that splits off an arriving molecule on a metal is assumed not to return. The rate includes the wait for a molecule, so it can't exceed the collisions, and methods that all reach that limit may still differ on the barrier. Tunnelling, other conformers and a weakly bound molecule's free gliding are left out, so the spread isn't the whole error. These are single steps on an ideal face, and not rates of growth.", "celsius": [250, 400, 550], "pressures_Pa": {"precursor": 10, "inhibitor": 100, "co-reactant": 100}}, "surfaces": {"W(110)": {"is": "bare W(110)", "work_function_eV": {"r²SCAN+rVV10": 4.99}}, "Si₃N₄": {"is": "amorphous Si₃N₄ with 4.3 NH₂ and 4.3 NH per nm²", "note": "This is one patch of 1.2 nm² of one glass, whose sites differ from each other and from other patches'. Its top has tetrahedra that share an edge, which may be unusually reactive.", "slab's_band_edges_from_the_vacuum_eV": {"r²SCAN+rVV10": {"highest_filled": -4.53, "lowest_empty": -0.76}, "HSE06-D3(BJ)": {"highest_filled": -5.15, "lowest_empty": -0.75}}}}, "precursor_on_the_clean_surfaces": {"W(110)": {"cell": "1.13 nm², 64 atoms before the gas, 3×3 k-points and 570 eV", "doubts": ["Some of these results are doubtful; see the notes after them."], "whole_molecule": {"held_by": "4 bonds between its Mo and the face's W, 3 bonds between its F and the face's W and 1 bond between its O and the face's W", "shortest_distances_Å": {"its Mo to the face's W": 2.69, "its F to the face's W": 2.0, "its O to the face's W": 2.01}, "its_most_stretched_bond": "Mo–F, by 22%", "bader_charge_of_the_bound_molecule_e": -1.71, "binding_energy_eV": {"r²SCAN+rVV10": -4.13, "rev-vdW-DF2": -3.56, "optB88-vdW": -3.6, "spread": "0.57 eV (14%)"}, "vibrations": "calculated", "desorption": {"log10_prefactor_per_second_at_400_C": 17.4, "log10_rate_constant_per_second": {"r²SCAN+rVV10": [-21.2, -12.6, -7.1], "rev-vdW-DF2": [-15.8, -8.3, -3.7], "optB88-vdW": [-16.2, -8.7, -3.9], "spread": [5.4, 4.3, 3.4]}}}, "fastest_reaction_by_r²SCAN+rVV10_at_400_C": {"equation": "MoOF₄ → MoF₄* + O*", "doubts": ["Some of these results are doubtful; see the notes after them."], "sort": "scission of its Mo–O bond", "lengths_at_its_top_Å": {"Mo–O, parting": 2.35}, "bader_charge_of_the_gas's_atoms_at_its_end_e": -2.38, "reaction_energy_eV": {"r²SCAN+rVV10": -5.11, "rev-vdW-DF2": -4.41, "optB88-vdW": -4.43, "spread": "0.70 eV (14%)"}, "vibrations": "calculated", "notes_on_the_results": {"doubts": ["One of its bonds parts where no saddle was located, so its saddle is that of another stage."]}}, "other_reactions": [{"equation": "MoOF₄ → MoOF₃* + F*", "doubts": ["Some of these results are doubtful; see the notes after them."], "r²SCAN+rVV10": {"reaction_energy_eV": -4.86}, "notes_on_the_results": {"doubts": ["Another proposed path, which might be lower, came to nothing in DFT.", "A path with a saddle 0.25 eV lower was passed over, for its poorer product or its other stages."]}}], "notes_on_the_results": {"doubts": ["The bound molecule has a bond far longer than in the gas (Mo–F, by 22%), so it's only loosely called whole.", "One of its paths starts from a minimum at about -4.4 eV in r²SCAN+rVV10, which lies below the bound molecule but wasn't counted as whole. A molecule that settles there is held more firmly, and may face higher barriers, than is given."]}}, "Si₃N₄": {"cell": "1.16 nm², 105 atoms before the gas, 1×1 k-points and 570 eV", "doubts": ["Some of these results are doubtful; see the notes after them."], "whole_molecule": {"held_by": "1 bond between its Mo and the face's N and 1 hydrogen bond between its F and the face's H", "shortest_distances_Å": {"its Mo to the face's N": 2.41, "its F to the face's H": 2.14}, "bader_charge_of_the_bound_molecule_e": -0.18, "binding_energy_eV": {"r²SCAN+rVV10": -1.54, "rev-vdW-DF2": -1.34, "optB88-vdW": -1.53, "HSE06-D3(BJ)": -1.61, "spread": "0.27 eV (18%)"}, "vibrations": "calculated", "desorption": {"log10_prefactor_per_second_at_400_C": 16.9, "log10_rate_constant_per_second": {"r²SCAN+rVV10": [3.4, 6.4, 8.3], "rev-vdW-DF2": [5.3, 7.9, 9.5], "optB88-vdW": [3.5, 6.5, 8.4], "HSE06-D3(BJ)": [2.7, 5.9, 7.9], "spread": [2.6, 2.0, 1.6]}}}, "fastest_reaction_by_r²SCAN+rVV10_at_400_C": {"equation": "N–H* + MoOF₄ → N–MoOF₃* + HF", "sort": "exchange of its F with the face's N–H", "lengths_at_its_top_Å": {"N–H, parting": 4.7, "Mo–F, parting": 4.32, "Mo–N, forming": 1.88}, "reaction_energy_with_the_by_product_in_the_gas_eV": {"r²SCAN+rVV10": -0.35, "rev-vdW-DF2": -0.32, "optB88-vdW": -0.43, "HSE06-D3(BJ)": -0.65, "spread": "0.33 eV (94%)"}, "the_same_with_the_product_settled_to_a_lower_form_which_the_rates_do_not_use_eV": {"r²SCAN+rVV10": -0.56, "rev-vdW-DF2": -0.5, "optB88-vdW": -0.59, "HSE06-D3(BJ)": -0.81, "spread": "0.31 eV (55%)"}, "desorption_barrier_of_the_by_product_eV": {"r²SCAN+rVV10": 0.57, "rev-vdW-DF2": 0.54, "optB88-vdW": 0.57, "HSE06-D3(BJ)": 0.54, "spread": "0.03 eV (5%)"}, "vibrations": "calculated and estimated", "log10_prefactor_per_second_at_400_C": 14.2}, "other_reactions": [{"equation": "MoOF₄ → MoOF₃* + F*, opening one of the face's Si–N bonds", "r²SCAN+rVV10": {"reaction_energy_eV": -1.67}, "notes_on_the_results": {"doubts": ["At 400 °C its product mostly falls back."]}}, {"equation": "MoOF₄ → MoOF₃* + F*", "r²SCAN+rVV10": {"reaction_energy_eV": -2.1}, "notes_on_the_results": {"doubts": ["Bonds other than its own changed too, and the energies include that."]}}, {"equation": "N–H* + MoOF₄ → N–MoF₄(OH)*", "doubts": ["Some of these results are doubtful; see the notes after them."], "r²SCAN+rVV10": {"reaction_energy_eV": -0.33}, "notes_on_the_results": {"doubts": ["At 400 °C its product mostly falls back.", "Its saddle is very loose, or another motion's."]}}], "notes_on_the_results": {"doubts": ["In r²SCAN+rVV10 the bound molecule closes the slab's gap, so part of an electron has probably moved between them, and the binding may depend more than usual on the cell and the functional."]}}}, "inhibitor_on_the_clean_surfaces": {"W(110)": {"cell": "1.13 nm², 64 atoms before the gas, 3×3 k-points and 510 eV", "whole_molecule": {"held_by": "10 bonds between its C and the face's W and 1 bond between its N and the face's W", "shortest_distances_Å": {"its C to the face's W": 2.19, "its N to the face's W": 2.28}, "its_most_stretched_bond": "C–C, by 6%", "bader_charge_of_the_bound_molecule_e": -1.12, "binding_energy_eV": {"r²SCAN+rVV10": -3.68, "rev-vdW-DF2": -3.2, "optB88-vdW": -2.91, "spread": "0.77 eV (21%)"}, "vibrations": "calculated", "desorption": {"log10_prefactor_per_second_at_400_C": 19.1, "log10_rate_constant_per_second": {"r²SCAN+rVV10": [-16.1, -8.2, -3.3], "rev-vdW-DF2": [-11.5, -4.6, -0.3], "optB88-vdW": [-8.7, -2.4, 1.5], "spread": [7.4, 5.8, 4.8]}}}, "fastest_reaction_by_r²SCAN+rVV10_at_400_C": {"equation": "aniline → NHPh* + H*, by N–H scission", "doubts": ["Some of these results are doubtful; see the notes after them."], "sort": "scission of its N–H bond", "lengths_at_its_top_Å": {"N–H, parting": 1.38}, "bader_charge_of_the_gas's_atoms_at_its_end_e": -1.82, "vibrations": "calculated", "log10_prefactor_per_second_at_400_C": 13.6, "notes_on_the_results": {"doubts": ["By r²SCAN+rVV10 at 400 °C its H could return within a second, so its rate holds only if that H is carried off.", "Its reaction energy is that of a lower form of the product, to which no way was calculated."]}}, "other_reactions": [{"equation": "aniline → C₆H₆N* + H*, by C–H scission"}]}, "Si₃N₄": {"cell": "1.16 nm², 105 atoms before the gas, 1×1 k-points and 510 eV", "whole_molecule": {"held_by": "1 hydrogen bond between its H and the face's N", "shortest_distances_Å": {"its H to the face's N": 2.11}, "bader_charge_of_the_bound_molecule_e": -0.02, "binding_energy_eV": {"r²SCAN+rVV10": -0.89, "rev-vdW-DF2": -0.82, "optB88-vdW": -0.97, "HSE06-D3(BJ)": -0.98, "ωB97M-V": -0.91, "spread": "0.16 eV (18%)"}, "vibrations": "calculated", "desorption": {"log10_prefactor_per_second_at_400_C": 16.9, "log10_rate_constant_per_second": {"r²SCAN+rVV10": [9.6, 11.3, 12.3], "rev-vdW-DF2": [10.3, 11.8, 12.7], "optB88-vdW": [8.8, 10.6, 11.7], "HSE06-D3(BJ)": [8.8, 10.6, 11.7], "ωB97M-V": [9.4, 11.1, 12.2], "spread": [1.5, 1.2, 1.0]}}}, "fastest_reaction_by_r²SCAN+rVV10_at_400_C": {"equation": "NH₂* + aniline → NHPh* + NH₃", "sort": "condensation of its N–H with the face's N–H group", "lengths_at_its_top_Å": {"N–H, parting": 1.7, "H–N, forming": 1.06, "Si–N, forming": 2.51}, "reaction_energy_with_the_by_product_in_the_gas_eV": {"r²SCAN+rVV10": -0.27, "rev-vdW-DF2": -0.25, "optB88-vdW": -0.33, "HSE06-D3(BJ)": -0.35, "ωB97M-V": -0.32, "spread": "0.10 eV (37%)"}, "desorption_barrier_of_the_by_product_eV": {"r²SCAN+rVV10": 0.51, "rev-vdW-DF2": 0.48, "optB88-vdW": 0.54, "HSE06-D3(BJ)": 0.51, "ωB97M-V": 0.5, "spread": "0.06 eV (12%)"}, "vibrations": "calculated and estimated", "log10_prefactor_per_second_at_400_C": 11.5}, "other_reactions": [{"equation": "aniline → NHPh* + H*, by N–H scission, opening one of the face's Si–N bonds", "notes_on_the_results": {"doubts": ["At 400 °C its product mostly falls back."]}}]}}, "inhibitor_layers": {"W(110)": {"form": "a layer of C₆H₆N from aniline, held by N–W and C–W bonds (aniline → C₆H₆N* + ½ H₂)", "molecules_in_the_cell": 4, "molecules_per_nm2": 2.7, "height_Å": 3.5, "bonds_to_the_face": {"N–W": {"for_each_molecule": 2.0, "mean_Å": 2.21}, "C–W": {"for_each_molecule": 6.0, "mean_Å": 2.4}}, "share_of_the_face_hidden_from_above": 0.9, "widest_opening_from_above_Å": 1.9, "widest_opening_with_one_missing_Å": 4.2, "energy_of_adding_the_first_eV": {"r²SCAN+rVV10": -3.16, "rev-vdW-DF2": -2.84, "optB88-vdW": -2.62, "spread": "0.54 eV (17%)"}, "loss_by_H₂": {"equation": "C₆H₆N* + H₂ → aniline + H*", "doubts": ["Some of these results are doubtful; see the notes after them."], "note": "In r²SCAN+rVV10 its top is crossed far faster than this, and the rate is set by the escape of what leaves.", "reaction_energy_with_the_by_product_in_the_gas_eV": {"rev-vdW-DF2": 1.9, "optB88-vdW": 1.74}, "vibrations": "calculated", "notes_on_the_results": {"doubts": ["Its path passes through a minimum at -1.43 eV in r²SCAN+rVV10, and its rate includes the wait there, with another state's vibrations standing in for that minimum's.", "The layer is crowded, in that its weakest molecule gains 1.6 eV less than a lone one in r²SCAN+rVV10. Any one molecule's loss can relieve that, so a fast loss may only thin the layer."]}}}, "Si₃N₄": {"no_layer": "No layer was built, since by r²SCAN+rVV10 the whole molecule leaves within a second even at 100 °C, and no reaction that was found would leave a lasting product within an hour at 1 kPa and up to 400 °C."}}, "precursor_on_a_full_layer": {"W(110)": {"cell": "1.48 nm², with 136 atoms in the slab and its layer, 2×2 k-points and a cutoff of 570 eV", "doubts": ["Some of these results are doubtful; see the notes after them."], "whole_molecule": {"held_by": "bonding of its Mo to the face's W, bonding of its O to the face's W and bonding of its F to the face's W", "shortest_distances_Å": {"its O to the face's W": 2.03, "its Mo to the face's W": 2.54}, "height_of_its_Mo_above_the_undisturbed_layer's_highest_heavy_atom_Å": -2.4, "bader_charge_of_the_bound_molecule_e": -2.02, "binding_energy_eV": {"r²SCAN+rVV10": -3.04, "rev-vdW-DF2": -2.35, "optB88-vdW": -2.54, "spread": "0.69 eV (23%)"}, "vibrations": "estimated", "desorption": {"log10_prefactor_per_second_at_400_C": 18.5, "log10_rate_constant_per_second": {"r²SCAN+rVV10": [-10.2, -3.8, 0.2], "rev-vdW-DF2": [-3.6, 1.3, 4.4], "optB88-vdW": [-5.5, -0.1, 3.3], "spread": [6.6, 5.1, 4.2]}}}, "other_reactions": [{"equation": "[C₆H₅N]H* + MoOF₄ → [C₆H₅N]MoOF₃* + HF, where the inhibitor's group is in square brackets", "r²SCAN+rVV10": {"reaction_energy_with_the_by_product_in_the_gas_eV": -2.51}}], "notes_on_the_results": {"doubts": ["The search moved inhibitors by up to 1.9 Å across the face, and the energies include that. No barrier to those moves was calculated, so the layer may block more than this shows."]}}}, "precursor_on_a_layer_with_one_molecule_missing": {"W(110)": {"cell": "1.48 nm², with 123 atoms in the slab and its layer, 2×2 k-points and a cutoff of 570 eV", "not_searched": ["No further reaction was searched, since in the learned potential the precursor reacts freely with the face itself."], "whole_molecule": {"held_by": "bonding of its Mo to the face's W, bonding of its O to the face's W, bonding of its F to the face's W and hydrogen bonding of its F to an inhibitor's H", "shortest_distances_Å": {"its O to the face's W": 2.04, "its Mo to the face's W": 2.64}, "height_of_its_Mo_above_the_undisturbed_layer's_highest_heavy_atom_Å": -0.3, "bader_charge_of_the_bound_molecule_e": -1.98, "binding_energy_eV": {"r²SCAN+rVV10": -4.45, "rev-vdW-DF2": -3.85, "optB88-vdW": -3.98, "spread": "0.60 eV (13%)"}, "vibrations": "estimated", "desorption": {"log10_prefactor_per_second_at_400_C": 18.5, "log10_rate_constant_per_second": {"r²SCAN+rVV10": [-23.9, -14.4, -8.4], "rev-vdW-DF2": [-18.0, -9.9, -4.7], "optB88-vdW": [-19.3, -10.9, -5.5], "spread": [5.9, 4.5, 3.7]}}}, "fastest_reaction_by_r²SCAN+rVV10_at_400_C": {"equation": "MoOF₄ → its products* (Mo–F parted)", "doubts": ["Some of these results are doubtful; see the notes after them."], "sort": "the reaction of a pose as DFT relaxed it", "reaction_energy_eV": {"r²SCAN+rVV10": -4.75, "rev-vdW-DF2": -4.19, "optB88-vdW": -4.36, "spread": "0.56 eV (12%)"}, "vibrations": "estimated", "notes_on_the_results": {"doubts": ["No barrier was found on the path to its product, so its rate is an upper limit.", "That nothing hinders its way from the gas is the learned potential's finding alone."]}}}}, "comparison": {"about": "These are calculated steps on ideal slabs, and no forecast of whether or where a film grows, even where the methods agree. A rule that we built on such steps called 22 of 50 published cases of selective deposition rightly (44%), where always saying “no selectivity” gets 25. What follows comes from the same states as the rates above. The precursor's uptake is how often an empty site gains it for at least a second. Where the bound molecule stays that long, every collision is assumed to count, less any that a calculated saddle before that state turns back. Otherwise it's the collisions times the chance of its likeliest reaction that leaves its central atom there. It has a range where a product can fall back or carry that atom off, or where the whole molecule, if it ignored its neighbours, would fill most sites but leaves within a second, as the further step that uses that state up takes a second or no time. Where r²SCAN+rVV10 has a by-product leave within that second, its calculated exit is the further step, and gives no range. By our own criterion the inhibitor stays where a lone molecule takes the layer's form within 100 s at 100 Pa, and then can't return to the gas within a second. A form that loses an H to a metal, or an acidic one to a bare metallic nitride's N or a metal's adsorbed O (whose hop to the metal is assumed), stays instead unless it's over 0.2 eV uphill in free energy, with that H adsorbed or gone as H₂ at 0.1 Pa, and always where we lack the H's energy. The layer is then taken to be complete, unless heat removes one of its molecules, or takes one over the top of a scission on a metal (other than a β hydrogen's), within a second, which may only thin it, and the precursor then has no rate. Nor has it where a form that wouldn't last crosses such a top, or loses one of two fragments other than H, sooner than it returns to the gas. Otherwise, where no form stays the surface is taken to be clean, though a few molecules may still break there, and where only another form does, whose layer wasn't calculated, the precursor has no rate. A layer is full by our own cut-off on what a further molecule gains, and a missing molecule's site is as it was before the inhibitor came. Further bonds, cross-links and reactions of a molecule's leftover ligands are left out, and only a few sorts of loss were searched. A form that has given off a by-product is assumed not to return, though on a hydroxylated oxide it might, by taking a neighbouring OH's proton.", "the_inhibitor's_fate": {"W(110)": {"note": "These leave out its decomposition, which has no calculated rate.", "r²SCAN+rVV10": ["stays unless it decomposes", "stays unless it decomposes", "stays unless it decomposes"], "rev-vdW-DF2": ["stays unless it decomposes", "stays unless it decomposes", "stays unless it decomposes"], "optB88-vdW": ["stays unless it decomposes", "stays unless it decomposes", "stays unless it decomposes"]}, "Si₃N₄": {"r²SCAN+rVV10": ["reacts too slowly to stay", "reacts too slowly to stay", "reacts too slowly to stay"], "rev-vdW-DF2": ["reacts too slowly to stay", "reacts too slowly to stay", "reacts too slowly to stay"], "optB88-vdW": ["reacts too slowly to stay", "reacts too slowly to stay", "reacts too slowly to stay"], "HSE06-D3(BJ)": ["reacts too slowly to stay", "reacts too slowly to stay", "reacts too slowly to stay"], "ωB97M-V": ["reacts too slowly to stay", "reacts too slowly to stay", "reacts too slowly to stay"]}}, "log10_of_the_precursor's_uptake_on_W(110)_over_that_on_Si₃N₄": {"without the inhibitor": {"r²SCAN+rVV10": [0.0, 0.0, 0.1], "rev-vdW-DF2": [0.0, 0.1, 0.2], "optB88-vdW": [0.0, 0.0, 0.0], "spread": [0.0, 0.1, 0.2]}}, "at_400_C": {"the inhibitor": "By r²SCAN+rVV10, on W(110) the inhibitor stays unless it decomposes, and on Si₃N₄ it reacts too slowly to stay. On W(110) no rate is given for the layer's loss by heat.", "without the inhibitor": "By r²SCAN+rVV10, on W(110) the precursor binds by 4.1 eV and stays, and is assumed to be taken up at every collision, which is an upper limit, as any barrier on its way in is left out. On W(110) its bound state already has a bond far longer than in the gas, and so is partly reacted. On Si₃N₄ the precursor is taken up by reacting (N–H* + MoOF₄ → N–MoOF₃* + HF), at about 10^4 s⁻¹. Its calculated uptake is within tenfold on the two by all 3 methods. It's over 1 s⁻¹ on both by all 3 methods."}}, "run_times": {"about": "Measured hours of all the calculations that this pair draws on, most of which other records share. A card is a GPU.", "programs": ["dft", "dft", "PET-MAD-S 1.6.0", "simple-dftd3 1.7"], "r²SCAN+rVV10": {"core_hours": 1290.94}, "rev-vdW-DF2": {"core_hours": 170.86}, "optB88-vdW": {"core_hours": 206.23}, "HSE06-D3(BJ)": {"core_hours": 7.08, "card_hours": 0.1}, "ωB97M-V": {"core_hours": 0.26, "card_hours": 0.09}, "searches, and other runs": {"core_hours": 449.87, "card_hours": 0.27}}}